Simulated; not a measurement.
{"formula": "Sc2MgZn3", "space_group": "P4/mmm", "property": "Bader charges", "method": {"name": "r²SCAN, with Bader's analysis of the density", "program": "our DFT code", "known_error": "In our tests on over 100 crystals, our DFT code's and VASP's mean charges of an element differed by 0.01 e in the median, and by about 0.3 e at most, in perchlorates, where our DFT code's match a calculation with all the electrons."}, "notes": ["Sites are numbered by element in the order of the structure's list, and are given only where an element's atoms differ by 0.05 e or more.", "A Bader charge is not an oxidation state: in a salt it's usually smaller, and in an alloy it also counts how the atoms share the space.", "Our own script averages the atoms' charges, and gives any maximum of the density on a bond between two like atoms of a non-metal or metalloid to those atoms.", "Electrons between the atoms, as in an electride, count as an atom's unless the density has a maximum there."], "caution": "The crystal's structure or ground state is in some doubt; see the notes after the results.", "structure": {"cell": {"a": 3.302, "c": 9.951}, "sites": [["Sc", "2g", 0, 0, 0.3329], ["Mg", "1a", 0, 0, 0], ["Zn", "1d", 0.5, 0.5, 0.5], ["Zn", "2h", 0.5, 0.5, 0.1664]], "relaxed_in": "r²SCAN", "starting_structure": "a calculated one from the Alexandria database"}, "values": {"mean_charges_e": {"Sc": 1.43, "Mg": 1.53, "Zn": -1.46}, "charges_of_unlike_sites_e": {"Zn1": -1.37, "Zn2": -1.51}, "mean_basin_volumes_Å3": {"Sc": 12.2, "Mg": 6.6, "Zn": 25.8}}, "ground_state": {"method": "r²SCAN", "program": "our DFT code", "energy_above_hull_meV_per_atom": 50, "magnetic_order": "none"}, "notes_on_the_results": {"notes": ["The remaining notes are on the crystal's structure and ground state.", "Another structure of this formula, one from Alexandria in space group P-3m1, lies 44 meV per atom below the crystal."]}, "run_times": {"this_property": ["Our DFT code, r²SCAN single point with Bader charges (6 atoms, 864 k-points): 18 s on 4 vCPUs (Intel Xeon)."]}}